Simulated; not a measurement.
{"formula": "SrY2O4", "space_group": "Pnma", "property": "point defect", "of": {"defect": "Cr on Y's site", "site": ["Y", "4c", 0.0771, 0.25, 0.8895]}, "method": {"name": "r²SCAN supercell at one k-point, searched from several starting structures in PBEsol, corrected for its size, and set against HSE06's band edges", "program": "VASP 6.6.1, with our DFT code for the band edges and the permittivity, and pydefect 0.10.1 for the correction", "known_error": "Twenty-nine levels of Ti to Cu, nearly all in tetrahedral semiconductors, were 0.2 eV from measured ones on average, but both in gaps of over 3.5 eV were 0.8 too high; formation energies were 0.5 eV off for Schottky and Frenkel pairs, nearly all in halides, and a like calculation of neutral oxygen vacancies was 0.8 eV off."}, "notes": ["Only the nearest neighbours are listed, so longer bonds may be left out. An element's sites are numbered in the order in which the structure lists them.", "The remaining notes are on the crystal's structure and ground state.", "The gap in r²SCAN is typically 20 to 30% too narrow, by our tests."], "caution": "Some of these results are doubtful; see the notes after them.", "values": {"stable_charges": null, "transition_levels": null, "formation_energy_with_fermi_level_at_valence_band_top_eV": null, "formation_energy_with_fermi_level_in_mid_gap_eV": null}, "structure": {"cell": {"a": 10.072, "b": 3.409, "c": 11.92}, "sites": [["Sr", "4c", 0.2472, 0.25, 0.1496], ["Y", "4c", 0.0769, 0.25, 0.3879], ["Y", "4c", 0.0771, 0.25, 0.8895], ["O", "4c", 0.075, 0.25, 0.5773], ["O", "4c", 0.2886, 0.25, 0.8249], ["O", "4c", 0.3742, 0.25, 0.5199], ["O", "4c", 0.4853, 0.25, 0.2839]], "relaxed_in": "r²SCAN", "starting_structure": "a measured one from the Crystallography Open Database"}, "ground_state": {"method": "r²SCAN", "program": "our DFT code", "energy_above_hull_meV_per_atom": 0, "magnetic_order": "none"}, "notes_on_the_results": {"notes": ["Charges from +3 to −1 were calculated, in a supercell of 84 atoms whose images lie 10.1 Å apart. There, at one mean-value k-point, away from Γ, VASP relaxed 136 defect structures with PBEsol, and then, with r²SCAN, the best at each charge that the defect held. A relaxation stops, often at its first step in the second functional, once it is predicted to gain under 4 meV more in the first or 8 meV in the second, and that gain is counted. One that runs out of steps may have up to 50 meV left. The size correction (after Kumagai and Oba) uses a static permittivity of 17 to 22 by axis. Each of two sites of Y had its own search through the charges. The numbers here are for the site Y2, on which the defect costs least in PBEsol at a charge of +3.", "The band edges are HSE06's, by our DFT code, 5.3 eV apart. Aligned by the mean electrostatic potential, HSE06's valence-band top lies 0.75 eV below r²SCAN's, and its conduction-band bottom 0.27 eV above r²SCAN's, whose gap is 4.29 eV with the supercell's settings. Unless it is said below, a deep level stays put while those edges move, so its depth changes by that edge's shift.", "The defect's levels aren't settled, since at a charge of +1 and 0 a run didn't finish or didn't settle.", "The study goes on without counting those runs of the defect, so none of the numbers below is settled. As the Fermi level rises through the gap, the defect's charge goes from +3 to +2, then +1, then 0, then −1. (+3/+2) lies 0.81 eV above the valence-band top and 4.50 eV below the conduction-band bottom. (+2/+1) lies 1.33 eV above the valence-band top and 3.98 eV below the conduction-band bottom. (+1/0) lies 1.89 eV above the valence-band top and 3.42 eV below the conduction-band bottom. (0/−1) lies 4.48 eV above the valence-band top and 0.83 eV below the conduction-band bottom.", "At a charge of +3, it has 5 O at 1.69 to 1.87 Å, where Y had 6 O at 2.21 to 2.36 Å (of which 1 O is now 2.81 Å away), and lies 0.3 Å off the site. At a charge of +2, with one unpaired electron and 85% of the atoms' spin on one Cr, it has 5 O at 1.68 to 1.93 Å, where Y had 6 O at 2.21 to 2.36 Å (of which 1 O is now 2.86 Å away), and lies 0.3 Å off the site. At a charge of +1, with two unpaired electrons and 91% of the atoms' spin on one Cr, it has 6 O at 1.81 to 2.52 Å, where Y had 6 O at 2.21 to 2.36 Å. At a charge of 0, with three unpaired electrons and 98% of the atoms' spin on one Cr, it has 6 O at 1.99 to 2.27 Å, where Y had 6 O at 2.21 to 2.36 Å. At a charge of −1, with four unpaired electrons and 96% of the atoms' spin on one Cr, it has 5 O at 2.07 to 2.36 Å, where Y had 6 O at 2.21 to 2.36 Å (of which 1 O is now 2.92 Å away).", "Formation energy, not settled: 0.97 eV with the Fermi level in mid-gap (−3.06 eV at the valence-band top and 0.14 eV at the conduction-band bottom), under the conditions of growth that favour the defect most, with chemical potentials, counted from the elements at 0 K, of 0.00 eV for Cr and −3.31 eV for Y, in equilibrium with solid SrCr₂O₄ from the Materials Project. Where the energy is below zero, the defect would form until it had moved the Fermi level.", "At a charge of +1 the defect can capture an electron from the conduction-band bottom, which frees 3.42 eV. Its luminescence isn't settled, since its levels aren't, so these numbers are only for information. The atoms then move, by 2.5 amu^½ Å in mass-weighted distance, and give 1.28 eV to phonons, so the emission peaks at 2.14 eV. Of that relaxation, 0.37 eV is the correction for the cell's size, mostly for the ions' polarisation beyond it. The motion and its forces are only those within the cell. By the forces that set off that motion, the phonons' mean energy is 65 meV, and so the Huang–Rhys factor is 20. That makes the band 0.68 eV wide at half its height in the cold, and 0.74 eV at 300 K. The two states' parabolas cross 0.89 eV up, which is the classical barrier to capture without light. Any error in HSE06's gap passes into these energies.", "At a charge of +3, +1, 0 and −1 at least one starting structure didn't settle, or rearranged the whole cell, and is left out. Where Cr has a partly filled d or f shell, its levels are less sure, since r²SCAN misplaces such a shell.", "The levels on the other site are only for information, and are from r²SCAN's energies, counted from HSE06's valence-band top. On Y1 it costs 0.14 eV more in mid-gap, and has (+3/+2) at 0.52 eV; (+2/+1) at 1.15 eV; (+1/0) at 1.78 eV; (0/−1) at 4.15 eV; (−1/−2) at 5.24 eV, though that isn't settled. On Y1 the levels aren't settled, since at a charge of −1 a run didn't finish or didn't settle. So a lower state on another site may have been missed."]}, "run_times": {"this_property": ["Our DFT code, r²SCAN single point (28 atoms, 24 k-points): 5 s on 16 vCPUs (AMD EPYC).", "Our DFT code, HSE06 single point with band energies (28 atoms, 12 k-points, bands at 5 k-points): 2.6 min on 16 vCPUs (AMD EPYC).", "Our DFT code, r²SCAN single point with band energies (28 atoms, 48 k-points, bands at 4 k-points): 25 s on 4 vCPUs (Intel Xeon 6975P-C).", "Our DFT code, r²SCAN DFPT Γ-point phonons, permittivity and Born charges with their ground state (28 atoms, 24 k-points, further k-points of its own for the field's response): 80 s on 16 vCPUs (AMD EPYC).", "pydefect, finite-size charge corrections, 89 runs: 2 to 4 s each on 4 vCPUs, summing to 4.0 min.", "Its runs, timed or not, include those on the perfect crystal, and any on an element, but not those behind its hull of competing phases."]}}